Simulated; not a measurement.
{"material": "amorphous SiO₂/largely crystalline HfO₂ with an oxide layer of 75% Ba and 25% W", "family": "dipole layers between amorphous silica and largely crystalline hafnia", "design": {"dopant": "W", "codopant": "Ba", "share": 75}, "added_cations_1e14_per_cm2": {"Ba": 5.44, "W": 1.81}, "method": "Learned potentials made this structure. NEP89 quenched the two films, and PET-MAD relaxed them, and then, with every mass set to 25 u, melted the middle of the stack at 5000 K, held it at 3200 K for 4.5 ps, cooled it to 1400 K in 9 ps and then to 100 K, and relaxed it. r²SCAN at 500 eV (PAW, Γ point, dipole correction) then relaxed it for up to 12 steps, towards 0.12 eV/Å. Atoms tagged 0 stayed where the potentials put them, and those tagged 2 moved as one body. The undoped stacks' and crystalline oxides' values were calculated beforehand in the DFT code, with the same PAW files. A threshold shift is the vacuum step of a blank, which is the same stack with a layer of HfO₂, less this stack's.", "check_against_measurements": "This method missed its check: for six elements, differences between mean shifts were 0.32 V off, where 0.25 was allowed and predicting no change gives 0.44. That supports a large change's direction, and not its size. The other quantities are unchecked. No measured shift was compared for Ba. No measured shift was compared for W.", "limits": "There is no silicon channel, gate metal or fixed charge, and the layer was put at the interface by hand. The potentials have no explicit long-range electrostatics. PET-MAD's energies favour large dipoles more than r²SCAN's do, so it probably exaggerates differences between layers. The slab's free faces can set its gap. The melt's height is fixed by an assumed volume for each oxide, which the added thickness mostly repeats.", "note": "This is one small glass. Its step scatters from glass to glass by 0.6 to 1.2 V, depending on the layer, so only the mean of many is a prediction. A state's shares are as the DFT code divides it among the atoms, and another division would give other shares.", "zero_of_the_shifts": "The blank only adds HfO₂ to HfO₂, which should shift nothing, yet its vacuum step lies 0.26 ± 0.05 V from that of the stack with no layer, for an unknown cause. So the zero of these shifts is unsure by about that much, and those from the blank were mostly more negative than the measured ones.", "threshold_shift_of_all_cells_V": {"mean": -1.109, "standard_error": 0.077, "cells": 126, "mean_from_the_stack_with_no_layer": -0.844}, "r2SCAN": {"vacuum_step_hafnia_less_silica_eV": 0.056, "slab_gap_eV": 3.809, "highest_filled_state_shares": {"O": 0.94, "Si": 0.0, "Hf": 0.03, "W": 0.0, "Ba": 0.02}, "lowest_empty_state_shares": {"O": 0.42, "Si": 0.0, "Hf": 0.03, "W": 0.5, "Ba": 0.04}, "threshold_shift_V": -0.829, "largest_force_left_eV_per_angstrom": 0.824, "dopants": {"Ba": {"effective_coordination_number": 5.13, "oxygen_bond_angstrom": 2.686, "share_of_its_oxygens_on_Si": 0.48, "share_of_its_oxygens_on_Hf": 0.35}, "W": {"effective_coordination_number": 4.03, "oxygen_bond_angstrom": 1.809, "share_of_its_oxygens_on_Si": 0.0, "share_of_its_oxygens_on_Hf": 0.56}}, "Si_O_Si_bridges": 45, "oxygens_on_one_Si": 6, "O_O_bonds": 0}, "structure_from_the_learned_potentials": {"cell_angstrom": [10.5, 10.5, 30.0], "elements": "O O O O O O Si O O O O Si O Si O O O O O O Si Si O O O Si O O Si Si O O Si O O O Si Si O O O Si O Si O Si O O O O O Si Si Si O O Si Si O Si O Si O Si O O O Si O O O Si O O O Hf O O O Hf Hf Hf O O O Hf Hf O O O O O O O O O O O Hf O O Hf O Hf O Hf O O Hf Hf O O Hf O O Hf Hf Hf O O O O O Hf Hf Hf O O O O O O Hf O O O Hf Hf O O Hf Hf O O O O O W O W O Ba O Ba Ba Ba O Ba O O O O O Ba", "tags": "10001101011011010100010001101011110100110100101110011000110110110010001012112222121121221212222111111221211221212112211222212111121221121112221211111111111111111111", "positions_angstrom": [[0.582, 6.083, 14.406], [0.661, 9.747, 8.202], [6.392, 0.08, 5.937], [7.056, 6.276, 7.827], [6.962, 0.484, 10.45], [6.561, 4.454, 9.727], [3.548, 4.322, 8.449], [10.495, 2.658, 11.783], [1.014, 5.761, 5.579], [1.398, 9.55, 10.75], [3.614, 9.59, 12.25], [2.032, 4.522, 5.878], [3.441, 7.488, 10.799], [6.929, 9.415, 9.994], [0.21, 8.219, 6.084], [8.941, 2.195, 9.524], [8.786, 9.761, 6.927], [3.426, 5.167, 9.823], [6.623, 9.384, 8.351], [3.448, 2.837, 9.096], [7.683, 5.137, 8.758], [4.478, 8.337, 11.693], [4.848, 4.446, 7.479], [6.923, 8.059, 6.002], [3.56, 4.6, 5.226], [10.441, 5.643, 9.389], [5.214, 2.468, 11.148], [0.083, 6.417, 7.99], [1.479, 10.436, 9.418], [8.781, 2.547, 7.951], [8.241, 8.623, 10.623], [2.045, 5.675, 12.219], [1.959, 9.567, 12.317], [1.482, 0.411, 13.003], [0.452, 0.403, 5.824], [6.476, 0.789, 13.084], [10.4, 6.648, 6.38], [6.131, 1.59, 6.504], [1.12, 6.513, 10.066], [8.672, 8.635, 13.316], [1.228, 3.154, 5.429], [2.532, 6.191, 10.726], [7.602, 1.926, 7.064], [0.953, 1.858, 6.39], [9.996, 6.818, 12.022], [5.069, 4.354, 5.873], [8.848, 5.749, 9.746], [5.636, 8.762, 10.687], [6.388, 5.906, 14.567], [2.431, 1.623, 6.999], [10.278, 2.245, 7.444], [10.374, 2.624, 10.219], [6.483, 1.462, 11.684], [3.51, 1.493, 8.192], [5.62, 2.829, 5.552], [5.017, 1.381, 7.658], [8.601, 7.716, 12.022], [6.142, 6.196, 13.022], [8.871, 6.285, 5.894], [6.241, 3.804, 11.182], [0.978, 1.459, 9.748], [7.275, 6.494, 6.235], [5.568, 4.85, 12.221], [0.848, 6.667, 12.949], [2.263, 4.556, 7.49], [8.531, 4.134, 7.819], [7.458, 2.863, 11.735], [10.399, 9.663, 6.756], [6.222, 5.468, 5.48], [3.064, 0.186, 9.001], [1.499, 8.174, 13.008], [7.186, 9.444, 6.816], [7.505, 9.287, 20.902], [4.038, 10.293, 24.762], [5.755, 9.512, 19.051], [9.306, 8.251, 20.622], [9.275, 2.646, 22.76], [7.534, 7.853, 24.716], [7.54, 10.296, 24.764], [5.786, 3.894, 24.344], [5.821, 2.955, 20.627], [7.537, 1.236, 23.239], [2.895, 9.123, 18.722], [7.51, 1.523, 21.083], [4.036, 2.6, 24.711], [0.38, 0.394, 19.222], [4.041, 6.48, 23.238], [9.288, 0.116, 22.95], [4.103, 5.344, 17.161], [4.035, 5.043, 24.77], [9.348, 6.886, 19.213], [2.281, 2.64, 22.759], [0.541, 5.04, 24.774], [9.282, 7.894, 22.759], [5.79, 0.117, 22.947], [8.81, 2.503, 15.655], [7.546, 5.918, 17.26], [5.699, 6.804, 19.094], [2.26, 2.859, 20.568], [5.661, 1.539, 19.184], [0.446, 1.488, 20.979], [5.79, 9.145, 24.336], [5.783, 2.644, 22.756], [4.136, 5.375, 19.166], [7.536, 5.045, 24.774], [9.252, 2.977, 20.619], [7.555, 4.067, 20.831], [0.531, 2.598, 24.715], [9.284, 3.895, 24.349], [5.806, 8.1, 20.644], [5.789, 5.364, 22.954], [4.01, 1.506, 21.148], [7.537, 6.483, 23.244], [4.056, 9.328, 21.017], [0.337, 1.256, 17.299], [2.291, 9.142, 24.337], [0.541, 6.477, 23.242], [7.423, 0.261, 19.443], [5.909, 4.252, 18.97], [2.297, 7.889, 22.752], [7.53, 2.602, 24.717], [4.044, 7.851, 24.71], [9.289, 5.368, 22.962], [2.426, 8.108, 20.723], [4.037, 1.231, 23.236], [0.5, 5.511, 19.469], [0.611, 6.768, 21.112], [9.35, 4.369, 19.036], [0.735, 9.256, 20.473], [0.546, 7.848, 24.708], [2.896, 7.911, 16.141], [2.289, 5.362, 22.952], [9.288, 9.147, 24.342], [2.345, 1.282, 19.187], [7.509, 6.785, 21.037], [0.539, 10.289, 24.767], [7.608, 5.595, 19.244], [4.107, 0.23, 19.562], [4.012, 3.966, 20.683], [2.286, 0.114, 22.948], [0.536, 1.23, 23.241], [2.287, 3.894, 24.344], [0.8, 6.407, 17.374], [5.79, 7.893, 22.752], [2.134, 4.23, 18.943], [7.463, 0.652, 17.357], [2.366, 6.787, 19.155], [1.892, 7.956, 17.562], [9.126, 1.658, 19.047], [9.106, 1.109, 16.694], [0.607, 9.123, 17.352], [9.274, 7.49, 15.694], [0.357, 4.07, 9.573], [9.227, 0.704, 13.124], [5.524, 7.499, 16.521], [2.593, 2.452, 11.923], [7.424, 6.588, 12.127], [1.926, 4.555, 16.146], [0.543, 4.022, 20.915], [9.17, 9.682, 19.099], [5.033, 7.406, 12.903], [9.282, 10.271, 15.571], [4.051, 6.724, 21.082], [6.503, 3.895, 16.274]]}, "structure_after_r2SCAN": {"cell_angstrom": [10.5, 10.5, 30.0], "elements": "O O O O O O Si O O O O Si O Si O O O O O O Si Si O O O Si O O Si Si O O Si O O O Si Si O O O Si O Si O Si O O O O O Si Si Si O O Si Si O Si O Si O Si O O O Si O O O Si O O O Hf O O O Hf Hf Hf O O O Hf Hf O O O O O O O O O O O Hf O O Hf O Hf O Hf O O Hf Hf O O Hf O O Hf Hf Hf O O O O O Hf Hf Hf O O O O O O Hf O O O Hf Hf O O Hf Hf O O O O O W O W O Ba O Ba Ba Ba O Ba O O O O O Ba", "tags": "10001101011011010100010001101011110100110100101110011000110110110010001012112222121121221212222111111221211221212112211222212111121221121112221211111111111111111111", "positions_angstrom": [[0.845, 6.41, 14.54], [0.661, 9.747, 8.202], [6.392, 0.08, 5.937], [7.056, 6.276, 7.827], [6.867, 0.528, 10.395], [6.579, 4.399, 9.71], [3.548, 4.322, 8.449], [10.553, 2.834, 11.709], [1.014, 5.761, 5.579], [1.348, 9.591, 10.734], [3.635, 9.699, 12.11], [2.032, 4.522, 5.878], [3.385, 7.57, 10.679], [6.928, 9.445, 9.993], [0.21, 8.219, 6.084], [8.966, 2.221, 9.532], [8.786, 9.761, 6.927], [3.373, 5.194, 9.812], [6.623, 9.384, 8.351], [3.448, 2.837, 9.096], [7.683, 5.137, 8.758], [4.431, 8.395, 11.581], [4.848, 4.446, 7.479], [6.923, 8.059, 6.002], [3.56, 4.6, 5.226], [10.416, 5.664, 9.385], [5.137, 2.489, 11.194], [0.083, 6.417, 7.99], [1.478, 10.467, 9.404], [8.781, 2.547, 7.951], [8.249, 8.736, 10.708], [2.072, 5.822, 12.239], [1.989, 9.71, 12.254], [1.499, 0.549, 12.932], [0.452, 0.403, 5.824], [6.394, 0.63, 13.024], [10.4, 6.648, 6.38], [6.131, 1.59, 6.504], [1.049, 6.538, 10.111], [8.667, 8.871, 13.4], [1.228, 3.154, 5.429], [2.496, 6.255, 10.703], [7.602, 1.926, 7.064], [0.953, 1.858, 6.39], [10.016, 7.001, 12.173], [5.069, 4.354, 5.873], [8.83, 5.756, 9.763], [5.649, 8.729, 10.625], [6.112, 5.956, 14.539], [2.431, 1.623, 6.999], [10.278, 2.245, 7.444], [10.436, 2.684, 10.149], [6.366, 1.424, 11.685], [3.51, 1.493, 8.192], [5.62, 2.829, 5.552], [5.017, 1.381, 7.658], [8.613, 7.876, 12.154], [6.064, 6.258, 12.987], [8.871, 6.285, 5.894], [6.217, 3.783, 11.174], [0.986, 1.488, 9.718], [7.275, 6.494, 6.235], [5.583, 4.937, 12.109], [0.92, 6.833, 13.032], [2.263, 4.556, 7.49], [8.531, 4.134, 7.819], [7.386, 2.805, 11.771], [10.399, 9.663, 6.756], [6.222, 5.468, 5.48], [3.064, 0.186, 9.001], [1.575, 8.35, 13.025], [7.186, 9.444, 6.816], [8.564, 11.481, 20.536], [5.03, 12.513, 24.408], [6.736, 11.745, 18.798], [10.293, 10.373, 20.212], [10.266, 4.866, 22.406], [8.526, 10.073, 24.362], [8.532, 12.516, 24.41], [6.777, 6.114, 23.99], [6.792, 5.129, 20.286], [8.529, 3.456, 22.885], [3.645, 11.381, 18.312], [8.458, 3.727, 20.738], [5.028, 4.82, 24.357], [1.385, 2.585, 18.949], [5.032, 8.7, 22.884], [10.279, 2.336, 22.596], [4.982, 7.537, 16.943], [5.026, 7.263, 24.416], [10.361, 9.053, 18.698], [3.272, 4.86, 22.405], [1.532, 7.26, 24.42], [10.274, 10.114, 22.404], [6.781, 2.337, 22.593], [9.831, 3.661, 14.992], [8.446, 7.735, 16.853], [6.769, 8.982, 18.781], [3.262, 5.063, 20.256], [6.662, 3.764, 18.746], [1.505, 3.72, 20.685], [6.782, 11.365, 23.982], [6.775, 4.864, 22.402], [5.156, 7.619, 18.893], [8.527, 7.265, 24.42], [10.261, 5.187, 20.301], [8.544, 6.269, 20.463], [1.522, 4.818, 24.36], [10.276, 6.115, 23.994], [6.796, 10.304, 20.288], [6.781, 7.584, 22.6], [5.018, 3.692, 20.751], [8.529, 8.703, 22.89], [4.969, 11.538, 20.605], [1.24, 2.852, 16.868], [3.283, 11.362, 23.983], [1.533, 8.697, 22.888], [8.443, 2.438, 19.127], [6.868, 6.428, 18.682], [3.288, 10.109, 22.398], [8.522, 4.822, 24.363], [5.036, 10.071, 24.356], [10.28, 7.588, 22.608], [3.351, 10.336, 20.353], [5.029, 3.451, 22.882], [1.519, 7.664, 19.103], [1.543, 8.986, 20.724], [10.364, 6.53, 18.676], [1.633, 11.495, 20.223], [1.538, 10.068, 24.354], [4.198, 10.109, 15.76], [3.281, 7.582, 22.598], [10.28, 11.367, 23.988], [3.298, 3.543, 18.782], [8.566, 9.0, 20.664], [1.53, 12.509, 24.413], [8.566, 7.749, 18.884], [5.07, 2.429, 19.156], [5.012, 6.185, 20.406], [3.277, 2.334, 22.594], [1.528, 3.45, 22.887], [3.278, 6.114, 23.99], [2.127, 8.288, 16.903], [6.782, 10.113, 22.398], [3.15, 6.391, 18.672], [8.428, 2.661, 17.032], [3.337, 8.996, 18.835], [3.055, 9.964, 17.056], [10.185, 3.808, 18.827], [10.064, 2.434, 16.219], [1.664, 10.806, 16.494], [10.425, 8.804, 15.71], [0.375, 4.104, 9.46], [9.231, 0.953, 12.863], [6.48, 8.856, 15.294], [2.542, 2.708, 12.25], [7.43, 6.761, 12.27], [3.163, 6.075, 16.072], [1.538, 6.254, 20.592], [10.19, 11.82, 18.59], [4.939, 7.464, 12.815], [9.879, 11.412, 15.297], [5.04, 8.975, 20.721], [7.746, 5.239, 16.475]]}, "run_times": ["melt and quench of 2 cells with the learned potential PET-MAD, 64 runs (164 atoms): 1,806 to 5,911 s each on 4 vCPUs (AMD EPYC, Intel Xeon).", "r²SCAN relaxation, 127 runs (164 atoms): 127 to 850 s each on 16 vCPUs (AMD EPYC, Intel Xeon).", "HSE06 single point, 4 runs (164 atoms): 457 to 719 s each on 16 vCPUs (AMD EPYC)."]}